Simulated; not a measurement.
{"formula": "Ca2Ga3Ge", "space_group": "Cm", "property": "relaxed structure and formation energy", "method": {"name": "r²SCAN", "program": "dft", "known_error": "On alloys and other crystals with few anions or none in our tests, it missed measured formation enthalpies by 0.05 eV per atom and volumes by 1.5% on average. Its competing phases and elements may have used any of our builds. Put on one zero, their energies agreed within 0.13 meV per atom in nine of ten, but about one magnetic run in fifty ended in another state."}, "notes": ["A learned potential took the relaxation's first steps, and DFT finished it. No distortion of lower symmetry was looked for, except any that an order of spins or orbitals brings, so the crystal may be unstable against one.", "The hull is built from a list of measured and predicted phases of these elements, in the same method. Most of those were relaxed by a learned potential and then loosely by DFT, which in a few left the potential's cell as it was.", "The states at the Fermi level are averaged over about 0.1 eV.", "A label such as Ca1 counts that element's sites, in the structure's order.", "The formation energy is relative to fcc Ca, α-Ga and diamond Ge."], "values": {"formation_energy_eV_per_atom": -0.534, "energy_above_hull_meV_per_atom": 76, "cohesive_energy_eV_per_atom": 3.29, "band_gap_eV": 0.0, "states_at_fermi_level_per_eV_per_atom": 0.34, "unenhanced_sommerfeld_coefficient_mJ_per_K2_per_mol_of_atoms": 0.81, "density_g_per_cm3": 4.73, "volume_Å3_per_atom": 21.2, "magnetic_order": "none", "dimensions_of_bonding": 3, "is_polar": true, "nearest_neighbours_Å": {"Ga–Ga": 2.59, "Ga–Ge": 2.66, "Ca–Ga": 3.08, "Ca–Ge": 3.1}, "neighbours": {"Ca1": "3 Ge (1 at 3.10 and 2 at 3.14 Å), 9 Ga at 3.13 to 3.58 Å and 4 Ca (1 at 3.63, 1 at 3.76 and 2 at 3.81 Å)", "Ca2": "9 Ga at 3.08 to 3.47 Å, 2 Ge at 3.14 Å and 4 Ca (1 at 3.63, 1 at 3.76 and 2 at 3.81 Å) [1 more Ge at 3.66 Å]", "Ga1": "3 Ga (2 at 2.59 and 1 at 2.64 Å), 1 Ge at 2.82 Å and 6 Ca at 3.08 to 3.58 Å", "Ga2": "2 Ga at 2.64 and 2.80 Å, 2 Ge at 2.66 Å and 6 Ca at 3.10 to 3.53 Å", "Ga3": "3 Ga (2 at 2.59 and 1 at 2.80 Å), 1 Ge at 2.68 Å and 6 Ca at 3.13 to 3.47 Å", "Ge": "4 Ga (2 at 2.66, 1 at 2.68 and 1 at 2.82 Å) and 5 Ca (1 at 3.10 and 4 at 3.14 Å) [1 more Ca at 3.66 Å]"}, "lowest_mixture_of_other_formulas": [{"formula": "CaGa2", "space_group": "P6_3/mmc", "share_of_atoms": 0.5, "formation_energy_eV_per_atom": -0.601, "structure_is_from": "the Materials Project"}, {"formula": "CaGaGe", "space_group": "P6_3/mmc", "share_of_atoms": 0.5, "formation_energy_eV_per_atom": -0.619, "structure_is_from": "the Materials Project"}], "energy_above_that_mixture_meV_per_atom": 76}, "structure": {"cell": {"a": 10.724, "b": 4.333, "c": 7.11, "beta": 129.65}, "sites": [["Ca", "2a", 0, 0, 0], ["Ca", "2a", 0.1207, 0, 0.6257], ["Ga", "2a", 0.3924, 0, 0.5906], ["Ga", "2a", 0.4053, 0, 0.2321], ["Ga", "2a", 0.7225, 0, 0.3999], ["Ge", "2a", 0.7197, 0, 0.02]], "relaxed_in": "r²SCAN", "before_relaxation": {"source": "a calculated one from the Alexandria database", "space_group": "Cm", "cell": {"a": 10.785, "b": 4.403, "c": 7.158, "beta": 129.78}, "sites": [["Ca", "2a", 0, 0, 0], ["Ca", "2a", 0.1181, 0, 0.6225], ["Ga", "2a", 0.3931, 0, 0.594], ["Ga", "2a", 0.403, 0, 0.2279], ["Ga", "2a", 0.7217, 0, 0.4001], ["Ge", "2a", 0.7176, 0, 0.0155]]}}, "notes_on_the_results": {"notes": ["Another structure of this formula, one from Alexandria in space group Pmm2, lies 73 meV per atom below the crystal. That structure has a formation energy of −0.607 eV per atom and 22.6 Å³ per atom, and is listed with 6 atoms in its primitive cell. On its own mesh of k-points, that structure's gap is zero in r²SCAN.", "No lower state came from starting with parallel or opposed spins."]}, "run_times": {"relaxation_and_ground_state": ["The learned potential PET-MAD, first guess at the structure, which DFT may not use (6 atoms): 15 s on 4 vCPUs (AMD EPYC).", "r²SCAN single point, 7 runs (6 atoms): from 7 s (288 k-points, light settings) to 56 s (720 k-points) on 4 vCPUs, summing to 3.2 min.", "r²SCAN single point, 4 runs (12 atoms, 144 k-points, spin-polarised, light settings): 15 to 33 s each on 16 vCPUs (Intel Xeon), summing to 98 s.", "r²SCAN relaxation, 2 runs (6 atoms, 5 steps): 7 s (300 k-points) and 18 s (720 k-points) on 16 vCPUs.", "r²SCAN single point with band energies (6 atoms, 360 k-points, bands at 468 k-points): 16 s on 16 vCPUs (AMD EPYC).", "Together these used 51 vCPU-minutes."]}}